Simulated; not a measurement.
{"property": "adsorption energy beyond DFT", "adsorbate": "O", "adsorbate_name": "oxygen atom", "adsorbate_formula": "O", "surface": "bare Pd(111)", "series": ["Adsorption of single atoms on bare Pd(111), changing the element", "Adsorption of OHx on bare Pd(111), changing the number of H", "Adsorption of O on the close-packed faces of bare metals, changing the metal"], "definition": "The energy of the slab with one adsorbate, less those of the relaxed clean slab and the free adsorbate, so that a negative one means binding. It has no zero-point, thermal or spin–orbit term.", "slab": "The slab was cut from the bulk crystal, with 4 atomic layers. The lowest 2 are held at the bulk's places. Its cell has 64 Pd, and one adsorbate on one side, which is 0.95 per nm².", "structures": "A value beyond DFT is from single points on r²SCAN+rVV10's lattice and structures, and not at its own minimum. The structure with the adsorbate is the lowest found in which it stays whole, from poses that learned potentials proposed. It is bonded to 3 Pd of the surface, in a hollow with no atom of the next layer beneath it.", "methods": {"RPA": "Exact exchange and the RPA's correlation on PBEsol's orbitals, with PAW, cutoffs of 570 eV for the orbitals and 200 eV for the response, and the DFT code's own corrections for that cutoff and for the mesh. It takes the whole slab, without spin, in a cell 20 Å high, with a shifted 2×2 mesh, and the free adsorbate in a box, spin-polarised, with 2 unpaired electrons. The slab has Fermi–Dirac smearing of 0.1 eV.", "the functionals": "Plane-wave PAW DFT, with a dipole correction and Gaussian smearing of 0.2 eV, extrapolated to none. r²SCAN+rVV10 relaxed the slabs at a cutoff of 570 eV with a shifted 2×2 mesh, and their energies are single points with a shifted 3×3 mesh. rev-vdW-DF2, vdW-DF2 and RPBE each relaxed the lowest structure and its references again, with no search of its own (so a looser form may be lower in it) and with the slab scaled to its own lattice, at 510 eV (570 for vdW-DF2). The free adsorbate is in a box, at Γ with 0.01 eV of smearing. The DFT code's cutoffs are the middle of a smooth edge, and its single points have its search for lower electronic states. The slab's runs have no spin, though r²SCAN+rVV10 would lower the clean one's free energy at this smearing by 0.43 eV by making it magnetic, which is probably an artefact."}, "known_errors": {"beyond DFT": "Against 14 measured energies of H, O, I, CH₃, CO and NO on late transition metals, RPA erred by 0.12 eV (6%) on average, which met our marks; r²SCAN+rVV10 erred by 0.54 eV (27%) in the same cases. In tests of convergence alone, a finer mesh or a higher response cutoff moved the RPA by 0.01 eV (1%) on average.", "the functionals": "Against 21 measured energies of atoms, CH₃, CO and NO on late transition metals, most at a higher coverage than ours, r²SCAN+rVV10 failed our check. It missed them by 0.55 eV on average (23% of their mean), always binding too strongly, and changes between like cases by 0.14 eV (38%). The other methods' errors in the energies were 20% in rev-vdW-DF2, 8% in vdW-DF2 and 8% in RPBE. For CO and NO alone r²SCAN+rVV10's error was 51%, and it put CO on another site on 4 of 5 metals where it is measured on top. Against the RPA on its own structures, on Cu, Ru, Mo and TiN, r²SCAN+rVV10 bound molecules more strongly by 0.42 eV on average (44%, in 38 cases), and atoms and radicals by 0.45 eV (12%, in 17). rev-vdW-DF2 did so by 21% and 13%. In 70 random cases, two searches that were at least as thorough as this one differed by over 0.05 eV in five (by up to 1.2 eV, or about 50%), and in a sixth only one of them found a minimum with the molecule whole. So a lower structure is missed in a few per cent or more. In 25 cases, 1.3 to 2 times the area moved the energy by 0.02 eV on average (1%), and 0.19 at most. On ten metallic faces two more held layers moved CO's and O's energies by 0.06 eV on average (2%), and by 0.13 at most."}, "adsorption_energy_eV": {"RPA": -3.7, "r²SCAN+rVV10": -4.38, "rev-vdW-DF2": -4.55, "vdW-DF2": -4.1, "RPBE": -3.95}, "agreement": "All the methods agree on the sign.", "structure": {"about": "In Å, from the slab's nearest atom, with z along the outward normal.", "cell_ang": [[11.004, 0.0, 0.0], [-5.502, 9.529, 0.0], [0.0, 0.0, 24.0]], "adsorbate": ["O 1.43 -0.83 1.07"], "nearest_atoms_of_the_slab": ["Pd 0.00 0.00 0.00", "Pd 1.43 -2.49 0.01", "Pd 2.87 0.00 0.01", "Pd -1.34 -2.43 -0.05", "Pd 1.44 2.38 -0.05", "Pd 4.21 -2.43 -0.05", "Pd 2.81 -1.62 -2.30", "Pd 0.06 -1.62 -2.30", "Pd 1.43 0.76 -2.30", "Pd -1.33 2.36 -0.03"]}, "run_times": ["the RPA on PBEsol's orbitals, in the DFT code (65 atoms): 135 s on one H200.", "the RPA on PBEsol's orbitals, in the DFT code, 2 runs (1 to 64 atoms): 11 to 143 s each on one H100."]}